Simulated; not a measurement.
{"formula": "Cu6SnWSe8", "space_group": "F-43m", "property": "Raman spectrum", "method": {"name": "harmonic modes at Γ, from force constants, Born charges and Raman tensors by perturbation theory in r²SCAN, with Placzek's formula for a powder's areas at 532 nm and 300 K, off resonance", "program": "The DFT code, with our own scripts for the modes, their symmetries and their areas", "known_error": "In our tests on 40 insulators, half of 110 measured Raman lines were met within 1.4%, and nine in ten within 7%."}, "notes": ["Strongest means of largest area. Widths aren't calculated, and a narrow line may stand taller.", "Only a few kinds of bond are examined in naming a mode's motion, so it may also stretch others.", "Polar modes are given at their transverse frequencies, with only the Raman area that is scattered within about 15 cm⁻¹ of those. Their longitudinal and oblique waves scatter at other frequencies, and are left out of the lines, the total and the shares.", "The values leave out spin–orbit coupling.", "The remaining notes are on the crystal's structure and ground state.", "r²SCAN puts Cu's and Ag's filled d levels too high, so such a compound's gap is typically 0.6 to 1.1 eV too narrow, and can close."], "caution": "Some of these results are doubtful; see the notes after them.", "values": {"lines_allowed_by_symmetry": 14, "strongest_line_cm-1": null, "strongest_line_percent_of_area": null, "strongest_line_efficiency_1e-9_per_cm_per_sr": null, "total_efficiency_1e-9_per_cm_per_sr": null, "lines": [{"frequency_cm-1": 58, "symmetry": "T2", "area_percent_of_strongest": null, "kinetic_energy_and_motion": "Se 40%, Sn 34%, Cu 16%"}, {"frequency_cm-1": 85, "symmetry": "E", "area_percent_of_strongest": null, "kinetic_energy_and_motion": "Se 55%, Cu 45%"}, {"frequency_cm-1": 107, "symmetry": "T2", "area_percent_of_strongest": null, "kinetic_energy_and_motion": "Se 41%, Cu 39%, W 16%"}, {"frequency_cm-1": 136, "symmetry": "T2", "area_percent_of_strongest": null, "kinetic_energy_and_motion": "Cu 58%, W 26%, Se 16%"}, {"frequency_cm-1": 148, "symmetry": "T2", "area_percent_of_strongest": null, "kinetic_energy_and_motion": "Cu 87%; stretches Cu–Se"}, {"frequency_cm-1": 161, "symmetry": "A1", "area_percent_of_strongest": null, "kinetic_energy_and_motion": "Cu 93%"}, {"frequency_cm-1": 178, "symmetry": "E", "area_percent_of_strongest": null, "kinetic_energy_and_motion": "Se 100%"}, {"frequency_cm-1": 186, "symmetry": "T2", "area_percent_of_strongest": null, "kinetic_energy_and_motion": "Se 84%; stretches Cu–Se"}, {"frequency_cm-1": 195, "symmetry": "T2", "area_percent_of_strongest": null, "kinetic_energy_and_motion": "Cu 52%, Se 47%; stretches Cu–Se"}, {"frequency_cm-1": 195, "symmetry": "E", "area_percent_of_strongest": null, "kinetic_energy_and_motion": "Cu 55%, Se 45%; stretches Cu–Se"}, {"frequency_cm-1": 200, "symmetry": "A1", "area_percent_of_strongest": null, "kinetic_energy_and_motion": "Se 98%"}, {"frequency_cm-1": 223, "symmetry": "T2", "area_percent_of_strongest": null, "kinetic_energy_and_motion": "Se 54%, Sn 46%"}, {"frequency_cm-1": 261, "symmetry": "A1", "area_percent_of_strongest": null, "kinetic_energy_and_motion": "Se 95%; stretches W–Se"}, {"frequency_cm-1": 288, "symmetry": "T2", "area_percent_of_strongest": null, "kinetic_energy_and_motion": "Se 60%, W 34%; stretches W–Se"}], "optical_modes_by_where_symmetry_allows_them": {"Raman": "3A1 + 3E", "Raman and infrared": "8T2", "neither Raman nor infrared": "4T1"}, "mean_electronic_permittivity": 9.23}, "structure": {"cell": {"a": 11.293}, "sites": [["Cu", "24f", 0.2468, 0, 0], ["Sn", "4c", 0.25, 0.25, 0.25], ["W", "4a", 0, 0, 0], ["Se", "16e", 0.3816, 0.3816, 0.3816], ["Se", "16e", 0.8775, 0.8775, 0.8775]], "relaxed_in": "r²SCAN", "starting_structure": "a calculated one from the Open Quantum Materials Database"}, "ground_state": {"method": "r²SCAN", "program": "dft", "energy_above_hull_meV_per_atom": 0, "magnetic_order": "none"}, "notes_on_the_results": {"notes": ["In r²SCAN the least direct gap is only 0.38 eV, under our limit of 0.7 eV, below which a response of third order depends strongly on the gap, and may not be converged. So the lines' areas are unsettled, and nothing that rests on them counts as a value.", "By the unsettled areas, the line of largest area, at 200 cm⁻¹ and of symmetry A1, has an efficiency of 126296 × 10⁻⁹ per cm and steradian, and 73% of the area of all the transverse lines. Together, they have 174112 × 10⁻⁹ per cm and steradian.", "In the vibration at 200 cm⁻¹, with the largest move of an atom taken as 0.1 Å, the first-order changes of length include −0.01 to +0.04 Å for Cu–Se (2.41 to 2.43 Å long, and changing most at 2.43) and −0.10 Å for Sn–Se (2.57 Å long).", "For the three strongest lines by the unsettled areas, the sites with at least 15% of the kinetic energy are: Se1 (98%) in the A1 line at 200 cm⁻¹; Se1 (54%) and Sn (46%) in the T2 line at 223 cm⁻¹; Cu (52%), Se2 (29%) and Se1 (18%) in the T2 line at 195 cm⁻¹. An element's sites are numbered in the structure's order.", "With a least direct gap of only 0.38 eV in r²SCAN, the Raman strengths are rough, and in our test a gap of 1.2 eV gave ZnO the wrong strongest line. They grow fast as a gap narrows, so any error in the gap shows in them, and a laser of 2.33 eV that is near the real gap, or above it, gives other strengths, by resonance.", "A separate calculation of its harmonic spectrum, by frozen waves, found no imaginary mode at its own wavevectors.", "The remaining notes are on the crystal's structure and ground state.", "The ground state's band edges weren't searched for again with spin–orbit coupling, so its gap with that may be too wide."]}, "run_times": {"this_property": ["r²SCAN DFPT Γ-point phonons, permittivity and Born charges with their ground state (16 atoms, 5×5×5 k-mesh, further k-points of its own for the field's response): 3.0 min on 16 vCPUs (AMD EPYC).", "r²SCAN DFPT Raman tensors and χ⁽²⁾ with their ground state (16 atoms, 3×3×3 k-mesh, 6×6×6 k-mesh for the density and further k-points of its own for the field's response): 43 min on 16 vCPUs (AMD EPYC).", "Together these used 12 vCPU-hours."]}}